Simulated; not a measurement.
{"formula": "Mg3Zr", "space_group": "Pm-3m", "property": "magnetic ground state among collinear orders", "method": {"name": "r²SCAN", "program": "dft", "known_error": "On metals with no moment on V to Ni or in an f shell in our tests, it told rightly whether a magnet has a net moment or is an antiferromagnet in 4 of 7, gave moments to 7 of 18 that have no magnetic order, and made weak magnets' moments several times too large. Its competing phases and elements may have used any of our builds. Put on one zero, their energies agreed within 0.13 meV per atom in nine of ten, but about one magnetic run in fifty ended in another state."}, "notes": ["The moments are spins alone, and a site's is that within a sphere whose radius is about 0.4 of its atom's shortest bond.", "r²SCAN can give a metal moments that are too large, or that the real one lacks, and can choose the wrong order."], "caution": "Some of these results are doubtful; see the notes after them.", "structure": {"cell": {"a": 4.456}, "sites": [["Mg", "3c", 0, 0.5, 0.5], ["Zr", "1a", 0, 0, 0]], "relaxed_in": "r²SCAN", "starting_structure": "a calculated one from the Materials Project"}, "values": {"magnetic_order": "antiferromagnetic", "kind_of_order_is_decided_in_this_method": true, "net_moment_μB_per_formula_unit": 0.0, "site_moments_μB": {"Zr": [0.91, -0.91]}, "list_of_orders": [{"order": "the ground state's order (spins opposed in all of the Zr–Zr pairs at 4.46 Å)", "energy_meV_per_magnetic_atom": -65}, {"order": "spins opposed in 1/3 of the Zr–Zr pairs at 4.46 Å (0.6 μB on Zr)", "energy_meV_per_magnetic_atom": -14.0}, {"order": "parallel spins (0.5 μB on Zr)", "energy_meV_per_magnetic_atom": 0}, {"order": "spins opposed in 2/3 of the Zr–Zr pairs at 4.46 Å (0.4 μB on Zr)", "energy_meV_per_magnetic_atom": 8.3}]}, "ground_state": {"method": "r²SCAN", "program": "dft", "energy_above_hull_meV_per_atom": 37}, "notes_on_the_results": {"notes": ["By their coarse meshes of k-points, the list's energies can be several meV off.", "Another structure of this formula, one from Alexandria in space group P4/nmm, lies 24 meV per atom below the crystal.", "Spins are opposed in all of the Zr–Zr pairs at 4.46 Å and in none at 6.30 Å. The spins form alternating (111) layers, 2.6 Å apart.", "This is the lowest state found from five collinear starts. The list's distances and energies, per Zr, are from rougher runs with fewer k-points, on the structure relaxed from parallel spins. With the full k-points, and relaxed only where that promised a gain, this state lies 70 meV per Zr below parallel spins. Relaxing this order promised next to no gain, so its structure is the one to which the parallel start relaxed. The list leaves out the state without moments, which lies at +10.6."]}}